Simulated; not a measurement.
{"formula": "Sr2Au2Al", "space_group": "C2/c", "property": "plasma frequency and Fermi velocity", "method": {"name": "r²SCAN", "program": "The DFT code and BoltzTraP2 26.3.1", "known_error": "In our tests on 28 metals, its plasma frequencies missed the measured ones by 13% in the median and were mostly too high, most of all in the magnets Fe and FeSn, at 1.7 and 2.6 times the measured."}, "notes": ["BoltzTraP2 interpolated the bands from 1628 irreducible k-points. The sums over the Fermi surface are at 300 K, without spin–orbit coupling. The plasma frequency is Drude's, unscreened. All electrons are taken to have one mean free path λ, which isn't calculated. Correlations that make electrons heavier are left out."], "values": {"plasma_frequency_eV": 3.59, "rms_fermi_velocity_1e5_m_per_s": 4.68, "resistivity_times_mean_free_path_1e-16_ohm_m2": 19.3, "lowest_plasma_frequency_eV": 2.81, "highest_plasma_frequency_eV": 4.56, "resistivity_times_mean_free_path_along_best_axis_1e-16_ohm_m2": 12.2, "resistivity_times_mean_free_path_along_worst_axis_1e-16_ohm_m2": 30.4}, "structure": {"cell": {"a": 10.838, "b": 6.166, "c": 8.095, "beta": 102.6}, "sites": [["Sr", "8f", 0.1525, 0.1266, 0.1519], ["Au", "8f", 0.1253, 0.3655, 0.5037], ["Al", "4e", 0, 0.6122, 0.25]], "relaxed_in": "r²SCAN", "starting_structure": "a calculated one from the Alexandria database"}, "ground_state": {"method": "r²SCAN", "program": "dft", "energy_above_hull_meV_per_atom": 49, "magnetic_order": "none"}, "notes_on_the_results": {"notes": ["The plasma frequency is 4.56 eV at 19° from c, 3.15 at 19° from the normal to the bc plane and 2.81 along b, with a root mean square of 3.59. On their own k-mesh, these sums have 0.59 states per eV and atom at the Fermi level.", "The resistivity times λ is 12.2 × 10⁻¹⁶ Ω m² at 15° from c, 24.9 at 15° from the normal to the bc plane and 30.4 along b, with a harmonic mean of 19.3.", "The remaining notes are on the crystal's structure and ground state.", "Another structure of this formula, one from Alexandria in space group C2/m, lies 11 meV per atom below the crystal."]}, "run_times": {"this_property": ["r²SCAN single point with band energies, 7 runs (10 atoms, 192 k-points): from 11 s (bands at 88 k-points) to 41 s (bands at 320 k-points) on 16 vCPUs, summing to 2.6 min.", "BoltzTraP2, band interpolation and Boltzmann transport, 4 runs (10 atoms, 5 bands): from 3 s (88 irreducible k-points) to 15 s (1,628 irreducible k-points) on 4 vCPUs (AMD EPYC), summing to 28 s.", "Together these used 44 vCPU-minutes."]}}